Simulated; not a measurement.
{"formula": "C12H11Br2CuN3", "space_group": "P2_1", "property": "electric field gradients and quadrupole couplings", "method": {"name": "r²SCAN+rVV10", "program": "dft", "known_error": "In our tests on 74 crystals, none a known magnet or with a U, 83 quadrupole couplings lay typically 10% from the measured ones, but small ones can be far off, and in four salts with nearly degenerate d orbitals Fe's Mössbauer splittings were mostly 1.6 to 3 times too large."}, "notes": ["The gradients are for atoms at rest. Vzz is the tensor's principal value of largest size. A coupling is the size of eQVzz/h, for the isotope's tabulated quadrupole moment Q (Stone, IAEA, INDC(NDS)-0833, 2021). A site's number counts its element's sites in the structure's order.", "The gradients are those of the magnetic state, whose order, uneven filling of the orbitals or slight distortion can give a site a gradient or an asymmetry that the structure's symmetry forbids. Where it makes a site's atoms differ, the largest is given. An NQR line leaves out the hyperfine field of that order, which would split it.", "Our tests had no ²H, and no ¹⁴N in a molecule. Where water or a CH₃, NH₃ or NH₄ group turns, a measured coupling is an average, and can be far smaller.", "The remaining notes are on the crystal's structure and ground state.", "r²SCAN binds monovalent Cu in halides too weakly against divalent Cu and the metal, by 0.3 to 0.5 eV for each Cu atom in our tests against measurement. So it makes the real CuCl, CuBr and CuI unstable, and halides with less Cu too stable.", "Without a U, the gap in r²SCAN+rVV10 of a compound with moments on an open d shell can be several times too narrow.", "r²SCAN+rVV10 can choose the wrong magnetic order, or give one to a crystal that really has none."], "caution": "Some of these results are doubtful; see the notes after them.", "values": {"sites": {"Cu": {"Vzz_1e21_V_per_m2": -8.37, "asymmetry": 0.18, "Vzz_axis": "at 86° to its shortest bond (to N)", "isotope": "63Cu", "quadrupole_coupling_size_MHz": 44.5, "highest_NQR_line_MHz": 22.4}, "C1": {"Vzz_1e21_V_per_m2": 2.6, "asymmetry": 0.2}, "C2": {"Vzz_1e21_V_per_m2": 2.94, "asymmetry": 0.83}, "C3": {"Vzz_1e21_V_per_m2": 3.46, "asymmetry": 0.9}, "C4": {"Vzz_1e21_V_per_m2": 3.94, "asymmetry": 0.09}, "C5": {"Vzz_1e21_V_per_m2": -0.98, "asymmetry": 0.83}, "C6": {"Vzz_1e21_V_per_m2": 2.84, "asymmetry": 0.06}, "C7": {"Vzz_1e21_V_per_m2": -1.68, "asymmetry": 0.48}, "C8": {"Vzz_1e21_V_per_m2": 2.15, "asymmetry": 0.51}, "C9": {"Vzz_1e21_V_per_m2": 3.68, "asymmetry": 0.32}, "C10": {"Vzz_1e21_V_per_m2": -1.32, "asymmetry": 0.69}, "C11": {"Vzz_1e21_V_per_m2": 3.75, "asymmetry": 0.42}, "C12": {"Vzz_1e21_V_per_m2": 1.61, "asymmetry": 0.34}, "N1": {"Vzz_1e21_V_per_m2": -5.51, "asymmetry": 0.01, "isotope": "14N", "quadrupole_coupling_size_MHz": 2.72, "highest_NQR_line_MHz": 2.05}, "N2": {"Vzz_1e21_V_per_m2": 3.3, "asymmetry": 0.71, "isotope": "14N", "quadrupole_coupling_size_MHz": 1.63, "highest_NQR_line_MHz": 1.51}, "N3": {"Vzz_1e21_V_per_m2": 3.79, "asymmetry": 0.93, "isotope": "14N", "quadrupole_coupling_size_MHz": 1.87, "highest_NQR_line_MHz": 1.84}, "H1": {"Vzz_1e21_V_per_m2": 2.87, "asymmetry": 0.08, "isotope": "2H", "quadrupole_coupling_size_MHz": 0.198, "highest_NQR_line_MHz": 0.152}, "H2": {"Vzz_1e21_V_per_m2": 2.96, "asymmetry": 0.07, "isotope": "2H", "quadrupole_coupling_size_MHz": 0.205, "highest_NQR_line_MHz": 0.157}, "H3": {"Vzz_1e21_V_per_m2": 2.76, "asymmetry": 0.09, "isotope": "2H", "quadrupole_coupling_size_MHz": 0.191, "highest_NQR_line_MHz": 0.147}, "H4": {"Vzz_1e21_V_per_m2": 2.65, "asymmetry": 0.02, "isotope": "2H", "quadrupole_coupling_size_MHz": 0.183, "highest_NQR_line_MHz": 0.138}, "H5": {"Vzz_1e21_V_per_m2": 2.84, "asymmetry": 0.04, "isotope": "2H", "quadrupole_coupling_size_MHz": 0.196, "highest_NQR_line_MHz": 0.149}, "H6": {"Vzz_1e21_V_per_m2": 2.75, "asymmetry": 0.05, "isotope": "2H", "quadrupole_coupling_size_MHz": 0.19, "highest_NQR_line_MHz": 0.145}, "H7": {"Vzz_1e21_V_per_m2": 2.89, "asymmetry": 0.06, "isotope": "2H", "quadrupole_coupling_size_MHz": 0.2, "highest_NQR_line_MHz": 0.153}, "H8": {"Vzz_1e21_V_per_m2": 2.64, "asymmetry": 0.04, "isotope": "2H", "quadrupole_coupling_size_MHz": 0.182, "highest_NQR_line_MHz": 0.138}, "H9": {"Vzz_1e21_V_per_m2": 2.95, "asymmetry": 0.06, "isotope": "2H", "quadrupole_coupling_size_MHz": 0.204, "highest_NQR_line_MHz": 0.156}, "H10": {"Vzz_1e21_V_per_m2": 2.63, "asymmetry": 0.05, "isotope": "2H", "quadrupole_coupling_size_MHz": 0.182, "highest_NQR_line_MHz": 0.139}, "H11": {"Vzz_1e21_V_per_m2": 2.69, "asymmetry": 0.05, "isotope": "2H", "quadrupole_coupling_size_MHz": 0.186, "highest_NQR_line_MHz": 0.142}, "Br1": {"Vzz_1e21_V_per_m2": 21.4, "asymmetry": 0.72, "isotope": "79Br", "quadrupole_coupling_size_MHz": 160, "highest_NQR_line_MHz": 86.4}, "Br2": {"Vzz_1e21_V_per_m2": 71.7, "asymmetry": 0.01, "isotope": "79Br", "quadrupole_coupling_size_MHz": 535, "highest_NQR_line_MHz": 267}}}, "structure": {"cell": {"a": 8.812, "b": 6.471, "c": 11.109, "beta": 90.22}, "sites": [["Cu", "2a", 0.1254, -0.0047, 0.4403], ["C", "2a", 0.0234, 0.6361, 0.9207], ["C", "2a", 0.0652, 0.1174, 0.1829], ["C", "2a", 0.1314, 0.4472, 0.7209], ["C", "2a", 0.1708, 0.562, 0.9226], ["C", "2a", 0.223, 0.2026, 0.1827], ["C", "2a", 0.2251, 0.4633, 0.8208], ["C", "2a", 0.2461, 0.9686, 0.7028], ["C", "2a", 0.343, 0.054, 0.2309], ["C", "2a", 0.3903, 0.9981, 0.7533], ["C", "2a", 0.4056, 0.0345, 0.5565], ["C", "2a", 0.4382, 0.0545, 0.4323], ["C", "2a", 0.4933, 0.0419, 0.6616], ["N", "2a", 0.0099, 0.0252, 0.2827], ["N", "2a", 0.2566, 0.9916, 0.5831], ["N", "2a", 0.3254, 0.0308, 0.3587], ["H", "2a", 0.0251, 0.2098, 0.0008], ["H", "2a", 0.1396, 0.9379, 0.7469], ["H", "2a", 0.1695, 0.3711, 0.6398], ["H", "2a", 0.2259, 0.3434, 0.2374], ["H", "2a", 0.2415, 0.5795, 1.002], ["H", "2a", 0.2518, 0.2447, 0.0906], ["H", "2a", 0.3376, 0.3967, 0.8176], ["H", "2a", 0.3305, 0.9025, 0.1871], ["H", "2a", 0.3866, 0.5732, 0.3321], ["H", "2a", 0.4559, 0.1146, 0.2096], ["H", "2a", 0.4473, 0.5881, 0.5993], ["Br", "2a", 0.0997, 0.5606, 0.4327], ["Br", "2a", 0.4339, 0.9902, 0.9197]], "relaxed_in": "r²SCAN+rVV10", "starting_structure": "a measured one from the Crystallography Open Database"}, "ground_state": {"method": "r²SCAN+rVV10", "program": "dft", "energy_above_hull_meV_per_atom": 281, "magnetic_order": "ferromagnetic", "kind_of_order_is_decided_in_this_method": false}, "notes_on_the_results": {"notes": ["By Löwdin's projections, Cu's d orbitals hold 9.37 electrons, and dxy + dx²−y² − (dxz + dyz)/2 − dz² is −0.51, with z along the axis of Vzz. These counts move charge from anions to cations, so they compare only between sites with like neighbours, and to about 0.03 electron. A positive imbalance makes Vzz more positive, but uneven p orbitals, which aren't counted, often outweigh it.", "Where the asymmetry is near 1, Vzz's sign and axis say little.", "The remaining notes are on the crystal's structure and ground state.", "The magnetic order is undecided, since the lowest states are too close to rank with confidence."]}, "run_times": {"this_property": ["r²SCAN+rVV10 single point with electric field gradients (58 atoms, 72 k-points, spin-polarised): 2.0 min on 16 vCPUs (AMD EPYC).", "r²SCAN+rVV10 single point (58 atoms, 72 k-points, spin-polarised): 3.2 min on 16 vCPUs (AMD EPYC).", "Together these used 83 vCPU-minutes."]}}